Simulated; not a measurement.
{"formula": "Sr3Ca12Ag", "space_group": "P4/mmm", "property": "electric field gradients and quadrupole couplings", "method": {"name": "r²SCAN", "program": "dft", "known_error": "In our tests on 74 crystals, none a known magnet or with a U, 83 quadrupole couplings lay typically 10% from the measured ones, but small ones can be far off, and in four salts with nearly degenerate d orbitals Fe's Mössbauer splittings were mostly 1.6 to 3 times too large."}, "notes": ["The gradients are for atoms at rest. Vzz is the tensor's principal value of largest size. A coupling is the size of eQVzz/h, for the isotope's tabulated quadrupole moment Q (Stone, IAEA, INDC(NDS)-0833, 2021). A site's number counts its element's sites in the structure's order.", "The gradients are those of the magnetic state, whose order, uneven filling of the orbitals or slight distortion can give a site a gradient or an asymmetry that the structure's symmetry forbids. Where it makes a site's atoms differ, the largest is given. An NQR line leaves out the hyperfine field of that order, which would split it."], "caution": "Some of these results are doubtful; see the notes after them.", "structure": {"cell": {"a": 5.644, "c": 21.439}, "sites": [["Sr", "1a", 0, 0, 0], ["Sr", "2g", 0, 0, 0.2676], ["Ca", "1c", 0.5, 0.5, 0], ["Ca", "1d", 0.5, 0.5, 0.5], ["Ca", "2h", 0.5, 0.5, 0.2725], ["Ca", "4i", 0, 0.5, 0.1347], ["Ca", "4i", 0, 0.5, 0.4032], ["Ag", "1b", 0, 0, 0.5]], "relaxed_in": "r²SCAN", "starting_structure": "a calculated one from the Alexandria database"}, "values": {"sites": {"Sr1": {"Vzz_1e21_V_per_m2": -0.27, "asymmetry": 0.0, "isotope": "87Sr", "quadrupole_coupling_size_MHz": 2.01, "highest_NQR_line_MHz": 0.336}, "Sr2": {"Vzz_1e21_V_per_m2": 1.05, "asymmetry": 0.0, "isotope": "87Sr", "quadrupole_coupling_size_MHz": 7.73, "highest_NQR_line_MHz": 1.29}, "Ca1": {"Vzz_1e21_V_per_m2": -0.14, "asymmetry": 0.0, "Vzz_axis": "along c", "isotope": "43Ca", "quadrupole_coupling_size_MHz": 0.138, "highest_NQR_line_MHz": 0.03}, "Ca2": {"Vzz_1e21_V_per_m2": -0.56, "asymmetry": 0.0, "Vzz_axis": "along c", "isotope": "43Ca", "quadrupole_coupling_size_MHz": 0.549, "highest_NQR_line_MHz": 0.118}, "Ca3": {"Vzz_1e21_V_per_m2": -0.98, "asymmetry": 0.0, "Vzz_axis": "along c", "isotope": "43Ca", "quadrupole_coupling_size_MHz": 0.967, "highest_NQR_line_MHz": 0.207}, "Ca4": {"Vzz_1e21_V_per_m2": -0.12, "asymmetry": 0.5, "Vzz_axis": "at right angles to c", "isotope": "43Ca", "quadrupole_coupling_size_MHz": 0.115, "highest_NQR_line_MHz": 0.024}, "Ca5": {"Vzz_1e21_V_per_m2": 0.38, "asymmetry": 0.01, "Vzz_axis": "at right angles to c", "isotope": "43Ca", "quadrupole_coupling_size_MHz": 0.371, "highest_NQR_line_MHz": 0.08}, "Ag": {"Vzz_1e21_V_per_m2": 2.82, "asymmetry": 0.0}}}, "ground_state": {"method": "r²SCAN", "program": "dft", "energy_above_hull_meV_per_atom": 73, "magnetic_order": "ferromagnetic"}, "notes_on_the_results": {"notes": ["At Ca2, a coarser mesh of k-points changes the gradient by 6%.", "At Ca4, a coarser mesh of k-points changes the gradient by 12%.", "At Ca5, a coarser mesh of k-points changes the gradient by 5%.", "At Sr1, Sr2 and Ag, a coarser mesh of k-points may change the gradient by up to a quarter, or by 0.04 × 10²¹ V/m² where it is small.", "The remaining notes are on the crystal's structure and ground state.", "DFT often gives a metal weak moments that the real one lacks, so this one's may not be real."]}, "run_times": {"this_property": ["r²SCAN single point with electric field gradients, 2 runs (16 atoms, spin-polarised): 97 s (243 k-points) and 2.5 min (256 k-points) on 16 vCPUs (Intel Xeon)."]}}